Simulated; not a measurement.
{"material": "amorphous As₉Se₉₁", "family": "selector and phase-change alloys", "design": {"base": "Se", "second": "As", "second_percent": 9, "third": null, "third_percent": 0, "fourth": null, "fourth_percent": 0}, "nominal_atomic_percent": {"As": 9.0, "Se": 91.0}, "method": "One cell of this glass, which learned potentials quenched from the melt and DFT then relaxed. One cell's values scatter about the glass's. The melts were cooled under a load, which was chosen to bring six trial glasses near their measured densities. So fast a quench leaves more disorder than a real glass has, and the composition may really crystallise or unmix. VASP then calculated the cells in r²SCAN+rVV10 at one k-point, without spin. A cell counts as relaxed if no force is over 0.15 eV/Å. A learned potential proposes how the ions follow a strain or a field, and directions in which it slides are pinned. That can leave one cell's modulus a fifth too high. The moduli are Voigt's averages, an upper bound. Neighbours are counted within 0.4 Å of the sum of their covalent radii but not across four-membered rings, and their means are over the atoms. The mean bond length averages each kind of bond's median. The formation energy is from the elements' crystals and molecules, whose runs had their own cutoff and k-meshes, with no correction. The electrons' responses are plain r²SCAN's. The spectrum is of independent electrons on a finer mesh, with the empty bands raised by HSE06's shift. Tauc's line is fitted where α is 100,000 to 400,000 per cm. The index is at 1550 nm, from that spectrum alone. The index leaves out the defects' absorption, below the Tauc gap or under 0.25 eV in r²SCAN. A nearly gapless cell's index can be a fifth from the others'.", "check_against_measurements": {"summary": "Against measurements on chalcogenide films and glasses, this method's mean error, and its root-mean-square error in a change, were: density 3% low and 4% (32 cases, and 1 with no value); Young's modulus 14% low and 20% (32 cases); index 7% high and 11% (18 cases); dielectric constant κ 4% high and 24% (8 cases, and 2 with no value); Tauc gap 22% low and 29% (27 cases). Over amorphous materials of all sorts, they were 1% high and 2% for 50 bond lengths, and 1% high and 13% for 53 coordination numbers. Between like materials the Tauc gap did no better than predicting no change. There were too few cases to judge dielectric constant κ. No formation energy or thermal conductivity was compared.", "properties": {"density": {"bar": "met", "least_change_taken_as_resolved": "10%"}, "Young's modulus": {"bar": "missed, with an error in a change of 20%, against a bar of 13% and 44% for predicting no change", "least_change_taken_as_resolved": "22%"}, "refractive index": {"bar": "missed, with an error in a change of 11%, against a bar of 3.5% and 22% for predicting no change", "least_change_taken_as_resolved": "13%"}, "mean bond length": {"bar": "missed, with an error in a change of 2.7% among films, against a bar of 2% and 22% for predicting no change", "least_change_taken_as_resolved": "4%"}, "mean coordination number": {"bar": "missed, with an error in a change of 13% (15% among films), against a bar of 10% and 69% for predicting no change", "least_change_taken_as_resolved": "17%"}}, "failed": {"Tauc gap, between like materials": "an error in a change of 29%, against a bar of 9% and 24% for predicting no change"}}, "atoms_in_the_cell": {"As": 10, "Se": 94}, "density_g_per_cm3": 4.218, "mean_coordination": 2.096, "mean_bond_length_angstrom": 2.37, "formation_energy_ev_per_atom": 0.049, "static_dielectric_constant": 8.096, "refractive_index": 2.58, "tauc_gap_ev": 1.725, "electronic_dielectric_constant": 6.715, "hse06_gap_between_levels_at_gamma_ev": 2.029, "failures": ["It gave no elastic constants. They came out unstable, which this method's noise can cause."], "structure_from_the_learned_potential": {"cubic_cell_side_angstrom": 14.659, "positions_angstrom": {"As": [[10.603, 4.9, 5.389], [7.17, 11.533, 0.445], [0.139, 10.747, 12.341], [2.947, 4.717, 11.858], [14.458, 10.367, 3.441], [13.33, 2.371, 7.669], [0.291, 0.198, 5.487], [6.213, 5.473, 11.088], [11.078, 6.592, 10.717], [1.48, 0.758, 13.28]], "Se": [[12.759, 6.435, 1.982], [9.751, 1.691, 3.806], [7.564, 4.055, 8.346], [13.71, 4.392, 1.412], [0.02, 12.801, 11.12], [4.155, 13.58, 9.061], [5.596, 1.007, 0.232], [12.655, 13.297, 7.448], [0.666, 1.007, 7.726], [13.186, 2.73, 5.273], [7.117, 10.895, 5.532], [1.112, 12.57, 5.896], [6.853, 4.836, 14.39], [7.982, 1.79, 5.332], [8.822, 7.173, 8.376], [14.203, 14.277, 2.124], [3.051, 5.386, 5.543], [12.107, 0.812, 1.994], [13.686, 2.461, 11.211], [2.227, 3.647, 6.884], [6.405, 8.675, 5.628], [9.718, 3.435, 8.953], [11.187, 6.82, 8.366], [8.556, 1.759, 13.252], [11.803, 8.481, 5.146], [6.071, 2.347, 4.081], [6.44, 10.126, 12.101], [10.277, 5.709, 13.982], [7.994, 13.549, 1.49], [11.591, 11.735, 2.015], [4.27, 10.811, 0.589], [2.283, 6.018, 9.923], [7.244, 12.229, 12.83], [13.297, 10.28, 1.327], [5.364, 5.387, 6.065], [12.174, 12.917, 5.2], [2.126, 1.228, 4.372], [1.298, 1.87, 11.118], [0.908, 8.259, 3.214], [4.45, 8.554, 9.898], [2.29, 8.868, 5.019], [7.848, 0.382, 8.087], [11.888, 7.241, 14.593], [9.788, 10.318, 2.518], [9.043, 9.995, 0.342], [5.85, 11.968, 9.03], [1.249, 7.779, 6.809], [4.953, 7.497, 2.56], [3.298, 14.022, 12.58], [1.907, 11.045, 0.524], [6.134, 13.495, 3.032], [3.547, 3.363, 2.014], [10.098, 4.357, 11.062], [10.1, 7.052, 4.364], [13.485, 6.247, 10.81], [14.306, 9.315, 7.609], [8.002, 2.959, 0.566], [1.168, 1.286, 2.145], [1.604, 11.839, 2.728], [4.475, 6.524, 12.462], [10.109, 11.781, 5.448], [4.813, 3.471, 10.954], [1.026, 10.79, 8.784], [9.354, 12.454, 9.715], [8.719, 9.269, 9.399], [4.718, 10.094, 8.151], [6.404, 4.673, 4.098], [0.911, 4.72, 8.558], [3.435, 12.647, 5.55], [0.908, 4.959, 0.074], [1.497, 9.565, 10.742], [12.682, 9.681, 11.797], [6.26, 1.976, 8.492], [11.622, 0.648, 8.022], [10.163, 3.948, 3.212], [10.874, 1.699, 13.218], [4.01, 13.902, 0.153], [4.164, 14.419, 6.848], [13.013, 5.076, 5.38], [5.743, 6.744, 9.035], [2.667, 5.472, 1.542], [8.239, 6.67, 0.216], [11.456, 12.876, 10.688], [10.766, 9.917, 6.695], [11.386, 11.475, 12.555], [8.016, 14.26, 10.343], [5.803, 11.285, 3.541], [11.159, 14.549, 0.074], [4.908, 8.532, 0.491], [13.57, 4.508, 12.37], [4.248, 2.837, 14.434], [8.25, 8.727, 11.689], [7.113, 7.786, 3.559], [14.254, 13.948, 13.145]]}}, "structure_relaxed_by_dft": {"cubic_cell_side_angstrom": 14.763, "positions_angstrom": {"As": [[10.538, 4.699, 5.341], [6.97, 11.388, 0.589], [0.447, 11.022, 12.244], [3.058, 5.071, 11.939], [0.021, 10.875, 3.608], [13.204, 2.282, 7.959], [0.277, 0.18, 5.622], [6.22, 5.75, 10.95], [11.131, 6.595, 10.541], [1.338, 0.816, 13.473]], "Se": [[12.752, 6.111, 2.055], [9.608, 1.489, 3.747], [7.686, 3.936, 8.45], [13.888, 4.167, 1.373], [0.378, 13.014, 10.889], [4.128, 12.581, 9.889], [5.654, 1.131, 0.056], [12.932, 13.245, 7.901], [0.562, 1.148, 7.816], [12.663, 2.447, 5.609], [7.274, 11.352, 4.746], [1.777, 13.012, 6.036], [7.205, 5.068, 14.3], [7.956, 1.869, 5.348], [8.597, 7.124, 8.329], [14.399, 14.372, 2.283], [3.374, 5.009, 5.479], [12.264, 0.674, 2.126], [13.961, 2.771, 11.492], [3.502, 3.524, 7.323], [6.912, 9.049, 4.866], [9.827, 3.294, 9.111], [10.964, 6.614, 8.184], [8.787, 1.828, 13.419], [11.727, 8.248, 4.914], [6.149, 2.614, 4.048], [6.229, 9.774, 12.282], [10.695, 5.964, 13.786], [7.787, 13.475, 1.47], [11.488, 11.8, 2.471], [3.691, 10.57, 14.581], [2.166, 6.054, 9.879], [6.852, 11.941, 12.989], [13.509, 10.976, 1.549], [5.531, 5.892, 5.532], [12.203, 12.867, 5.705], [1.676, 1.813, 4.595], [1.483, 2.183, 11.458], [0.688, 8.582, 3.345], [4.078, 8.345, 8.592], [1.955, 8.479, 5.321], [7.916, 0.195, 8.22], [12.307, 7.269, 0.061], [10.046, 9.971, 2.276], [9.151, 10.43, 0.163], [6.046, 11.592, 9.03], [0.479, 7.71, 6.957], [4.344, 8.378, 2.766], [3.154, 14.198, 12.776], [1.644, 11.513, 0.469], [5.925, 14.022, 2.896], [3.649, 3.265, 2.12], [10.231, 4.358, 11.136], [9.952, 6.852, 4.299], [13.552, 6.281, 10.401], [14.397, 9.68, 7.933], [8.122, 3.122, 0.509], [1.285, 1.272, 2.257], [1.956, 12.089, 2.766], [4.615, 6.928, 12.302], [10.259, 11.574, 6.046], [4.831, 3.71, 11.06], [1.56, 10.693, 8.821], [9.513, 12.403, 10.092], [8.644, 9.203, 9.432], [5.199, 10.064, 7.457], [6.623, 4.878, 3.687], [1.627, 4.185, 8.566], [3.882, 13.923, 6.474], [1.012, 4.969, 0.256], [1.981, 9.71, 10.937], [13.214, 9.848, 11.544], [6.367, 1.831, 8.59], [11.776, 0.389, 8.588], [10.236, 3.702, 3.149], [11.123, 1.803, 13.443], [4.097, 14.086, 0.154], [3.785, 14.618, 8.699], [12.966, 4.788, 5.454], [5.626, 6.56, 8.679], [2.71, 5.383, 1.836], [8.67, 6.822, 0.012], [11.342, 13.06, 11.485], [11.024, 9.509, 6.809], [11.69, 11.151, 12.774], [7.95, 14.065, 10.478], [5.191, 11.998, 3.75], [11.468, 14.672, 0.056], [3.67, 8.33, 0.557], [13.828, 4.969, 12.313], [4.254, 2.954, 14.572], [8.196, 8.627, 11.724], [6.752, 8.235, 2.676], [14.243, 14.178, 12.74]]}}, "run_times": ["melt and quench on a learned NEP in LAMMPS, and an anneal on PET-MAD-S 1.6, 6 runs (97 to 104 atoms): 795 to 1,091 s each on 4 vCPUs (AMD EPYC, Intel Xeon).", "r²SCAN+rVV10 relaxation in VASP, 6 runs (97 to 104 atoms): 626 to 3,206 s each on 16 vCPUs (AMD EPYC, Intel Xeon).", "r²SCAN response to a field in VASP, 4 runs (98 to 104 atoms): 1,360 to 2,953 s each on 16 vCPUs (AMD EPYC, Intel Xeon).", "r²SCAN+rVV10 force constants in VASP, 4 runs (98 to 104 atoms): 493 to 861 s each on 16 vCPUs (AMD EPYC, Intel Xeon).", "r²SCAN+rVV10 elastic constants in VASP, with no result: 1,442 s on 16 vCPUs (AMD EPYC).", "HSE06 levels in VASP, 4 runs (98 to 104 atoms): 218 to 396 s each on 16 vCPUs (AMD EPYC).", "r²SCAN optical spectrum in VASP, 4 runs (98 to 104 atoms): 416 to 810 s each on 16 vCPUs (AMD EPYC, Intel Xeon).", "r²SCAN+rVV10 elastic constants in VASP, 5 runs (97 to 103 atoms): 1,001 to 1,856 s each on 16 vCPUs (AMD EPYC)."]}